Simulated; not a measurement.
{"formula": "Sc4Ru2PdSn", "space_group": "R-3m", "property": "relaxed structure and formation energy", "method": {"name": "r²SCAN", "program": "dft", "known_error": "On alloys and other crystals with few anions or none in our tests, it missed measured formation enthalpies by 0.05 eV per atom and volumes by 1.5% on average. Its competing phases and elements may have used any of our builds. Put on one zero, their energies agreed within 0.13 meV per atom in nine of ten, but about one magnetic run in fifty ended in another state."}, "notes": ["A learned potential took the relaxation's first steps, and DFT finished it. No distortion of lower symmetry was looked for, except any that an order of spins or orbitals brings, so the crystal may be unstable against one.", "The values with spin–orbit coupling rest on a further run, with no atom moved. All the others leave it out.", "The hull is built from a list of measured and predicted phases of these elements, in the same method. Most of those were relaxed by a learned potential and then loosely by DFT, which in a few left the potential's cell as it was.", "In our tests the cohesive energies of 22 transition metals missed by 0.4 eV per atom on average, and a compound carries its elements' errors in proportion.", "The states at the Fermi level are averaged over about 0.1 eV.", "A label such as Sc1 counts that element's sites, in the structure's order.", "Our list of phases has no other structure of this formula, so none was compared.", "r²SCAN puts grey tin, the reference for Sn, about 0.1 eV per atom too far below white tin, the metal (against the real difference in Mehl et al., arXiv:2010.07168). So a metal's formation energy can be about 0.1 eV too high for each Sn atom, as our fit to measured intermetallics also finds, with a wide scatter. That changes its energy above the hull only where elemental Sn is a competing phase."], "values": {"formation_energy_eV_per_atom": -0.677, "energy_above_hull_meV_per_atom": 86, "cohesive_energy_eV_per_atom": 5.19, "band_gap_eV": 0.0, "states_at_fermi_level_per_eV_per_atom": 0.51, "unenhanced_sommerfeld_coefficient_mJ_per_K2_per_mol_of_atoms": 1.19, "density_g_per_cm3": 7.0, "volume_Å3_per_atom": 18.0, "magnetic_order": "none", "formation_energy_with_spin_orbit_eV_per_atom": -0.675, "band_gap_with_spin_orbit_eV": 0.0, "states_at_fermi_level_with_spin_orbit_per_eV_per_atom": 0.51, "dimensions_of_bonding": 3, "is_polar": false, "nearest_neighbours_Å": {"Sc–Pd": 2.74, "Sc–Ru": 2.8, "Sc–Sn": 2.9}, "neighbours": {"Sc1": "1 Pd at 2.74 Å, 4 Ru (3 at 2.81 and 1 at 2.98 Å), 3 Sn at 2.90 Å and 6 Sc (3 at 3.28 and 3 at 3.47 Å)", "Sc2": "4 Ru (1 at 2.80 and 3 at 2.90 Å), 3 Pd at 2.82 Å, 1 Sn at 2.97 Å and 6 Sc (3 at 3.19 and 3 at 3.28 Å)", "Ru": "8 Sc at 2.80 to 2.98 Å and 3 Sn at 3.29 Å", "Pd": "8 Sc (2 at 2.74 and 6 at 2.82 Å) [cube]", "Sn": "8 Sc (6 at 2.90 and 2 at 2.97 Å) and 6 Ru at 3.29 Å"}, "shortest_distances_of_other_pairs_Å": {"Ru–Pd": 3.32}, "lowest_mixture_of_other_formulas": [{"formula": "Sc3Ru2Pd", "space_group": "P4/mmm", "share_of_atoms": 0.45, "formation_energy_eV_per_atom": -0.766, "structure_is_from": "OQMD"}, {"formula": "Sc5Sn3", "space_group": "P6_3/mcm", "share_of_atoms": 0.2, "formation_energy_eV_per_atom": -0.753, "structure_is_from": "the Materials Project"}, {"formula": "Sc2RuPd", "space_group": "P4/mmm", "share_of_atoms": 0.2, "formation_energy_eV_per_atom": -0.845, "structure_is_from": "OQMD"}, {"formula": "ScRuSn", "space_group": "I4/mmm", "share_of_atoms": 0.15, "formation_energy_eV_per_atom": -0.657, "structure_is_from": "OQMD"}], "energy_above_that_mixture_meV_per_atom": 86}, "structure": {"cell": {"a": 4.66, "c": 22.977}, "sites": [["Sc", "6c", 0, 0, 0.1191], ["Sc", "6c", 0, 0, 0.3707], ["Ru", "6c", 0, 0, 0.249], ["Pd", "3a", 0, 0, 0], ["Sn", "3b", 0, 0, 0.5]], "relaxed_in": "r²SCAN", "before_relaxation": {"source": "a calculated one from the Alexandria database", "space_group": "R-3m", "cell": {"a": 4.676, "c": 23.125}, "sites": [["Sc", "6c", 0, 0, 0.119], ["Sc", "6c", 0, 0, 0.3709], ["Ru", "6c", 0, 0, 0.2491], ["Pd", "3a", 0, 0, 0], ["Sn", "3b", 0, 0, 0.5]]}}, "notes_on_the_results": {"notes": ["The formation energy is relative to hcp Sc (ferromagnetic in r²SCAN, unlike the real metal; the moments lower that metal by about 40 meV per Sc atom), hcp Ru, fcc Pd (ferromagnetic in r²SCAN, unlike the real metal; the moments lower that metal by about 10 meV per Pd atom) and grey Sn.", "No lower state came from starting with parallel or opposed spins. The first, coarse run had moments, which died in the relaxation."]}, "run_times": {"relaxation_and_ground_state": ["The learned potential PET-MAD, first guess at the structure, which DFT may not use (8 atoms): 16 s on 4 vCPUs (AMD EPYC).", "r²SCAN single point, 9 runs: from 7 s (8 atoms, 256 k-points, light settings) to 59 s (16 atoms, 128 k-points, spin-polarised, light settings) on 4 vCPUs, summing to 3.8 min.", "r²SCAN single point, 2 runs (16 atoms, 128 k-points, spin-polarised, light settings): 12 to 19 s each on 16 vCPUs (AMD EPYC).", "r²SCAN relaxation, 2 runs (8 atoms, 256 k-points, spin-polarised, 5 steps): 10 s each on 16 vCPUs (AMD EPYC).", "r²SCAN single point with band energies (8 atoms, 338 k-points, bands at 154 k-points): 45 s on 4 vCPUs (Intel Xeon).", "r²SCAN single point with density of states (8 atoms, 196 k-points, 1,568-point k-mesh for the density of states): 14 s on 4 vCPUs (Intel Xeon).", "r²SCAN+SOC single point with density of states (8 atoms, 196 k-points, 1,568-point k-mesh for the density of states): 28 s on 16 vCPUs (AMD EPYC).", "Together these used 41 vCPU-minutes."]}}